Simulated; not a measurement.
{"formula": "YMgSn2", "space_group": "P4/mmm", "property": "relaxed structure and formation energy", "method": {"name": "r²SCAN", "program": "dft", "known_error": "On alloys and other crystals with few anions or none in our tests, it missed measured formation enthalpies by 0.05 eV per atom and volumes by 1.5% on average. Its competing phases and elements may have used any of our builds. Put on one zero, their energies agreed within 0.13 meV per atom in nine of ten, but about one magnetic run in fifty ended in another state."}, "notes": ["A learned potential took the relaxation's first steps, and DFT finished it. No distortion of lower symmetry was looked for, except any that an order of spins or orbitals brings, so the crystal may be unstable against one.", "The values with spin–orbit coupling rest on a further run, with no atom moved. All the others leave it out.", "The hull is built from a list of measured and predicted phases of these elements, in the same method. Most of those were relaxed by a learned potential and then loosely by DFT, which in a few left the potential's cell as it was.", "In our tests the cohesive energies of 22 transition metals missed by 0.4 eV per atom on average, and a compound carries its elements' errors in proportion.", "The states at the Fermi level are averaged over about 0.1 eV.", "The formation energy is relative to hcp Y (ferromagnetic in r²SCAN, unlike the real metal; the moments lower that metal by about 40 meV per Y atom), hcp Mg and grey Sn.", "r²SCAN puts grey tin, the reference for Sn, about 0.1 eV per atom too far below white tin, the metal (against the real difference in Mehl et al., arXiv:2010.07168). So a metal's formation energy can be about 0.1 eV too high for each Sn atom, as our fit to measured intermetallics also finds, with a wide scatter. That changes its energy above the hull only where elemental Sn is a competing phase."], "caution": "Some of these results are doubtful; see the notes after them.", "structure": {"cell": {"a": 4.76, "c": 4.348}, "sites": [["Y", "1a", 0, 0, 0], ["Mg", "1c", 0.5, 0.5, 0], ["Sn", "2e", 0, 0.5, 0.5]], "relaxed_in": "r²SCAN", "before_relaxation": {"source": "a calculated one from the Alexandria database", "space_group": "P4/mmm", "cell": {"a": 4.747, "c": 4.398}, "sites": [["Y", "1a", 0, 0, 0], ["Mg", "1c", 0.5, 0.5, 0], ["Sn", "2e", 0, 0.5, 0.5]]}}, "values": {"formation_energy_eV_per_atom": -0.508, "energy_above_hull_meV_per_atom": 53, "cohesive_energy_eV_per_atom": 3.6, "band_gap_eV": 0.0, "states_at_fermi_level_per_eV_per_atom": 0.48, "unenhanced_sommerfeld_coefficient_mJ_per_K2_per_mol_of_atoms": 1.14, "density_g_per_cm3": 5.91, "volume_Å3_per_atom": 24.63, "magnetic_order": "none", "formation_energy_with_spin_orbit_eV_per_atom": -0.509, "band_gap_with_spin_orbit_eV": 0.0, "states_at_fermi_level_with_spin_orbit_per_eV_per_atom": 0.48, "dimensions_of_bonding": 3, "is_polar": false, "nearest_neighbours_Å": {"Mg–Sn": 3.22, "Y–Sn": 3.22}, "neighbours": {"Y": "8 Sn at 3.22 Å and 4 Mg at 3.37 Å", "Mg": "8 Sn at 3.22 Å and 4 Y at 3.37 Å", "Sn": "4 Y at 3.22 Å, 4 Mg at 3.22 Å and 4 Sn at 3.37 Å [cuboctahedron]"}, "lowest_mixture_of_other_formulas": [{"formula": "YSn2", "space_group": "Cmcm", "share_of_atoms": 0.5, "formation_energy_eV_per_atom": -0.639, "structure_is_from": "the Materials Project"}, {"formula": "Mg2Sn", "space_group": "Fm-3m", "share_of_atoms": 0.25, "formation_energy_eV_per_atom": -0.26, "structure_is_from": "the Materials Project"}, {"formula": "YMgSn", "space_group": "I4/mmm", "share_of_atoms": 0.25, "formation_energy_eV_per_atom": -0.678, "structure_is_by_analogy": true}], "energy_above_that_mixture_meV_per_atom": 46}, "notes_on_the_results": {"notes": ["The crystal lies 53 meV per atom above another structure of this formula, one from OQMD in space group I-42m. That structure has a formation energy of −0.561 eV per atom and 25.0 Å³ per atom, and is listed with 16 atoms in its primitive cell. On its own mesh of k-points, that structure's gap is zero in r²SCAN.", "No lower state came from starting with parallel or opposed spins."]}, "run_times": {"relaxation_and_ground_state": ["The learned potential PET-MAD, first guess at the structure, which DFT may not use (4 atoms): 10 s on 4 vCPUs (AMD EPYC).", "r²SCAN single point, 10 runs: from 5 s (4 atoms, 320 k-points, light settings) to 15 s (8 atoms, 160 k-points, spin-polarised, light settings) on 4 vCPUs, summing to 87 s.", "r²SCAN relaxation (4 atoms, 384 k-points, 5 steps): 9 s on 4 vCPUs (Intel Xeon).", "r²SCAN relaxation (4 atoms, 2,178 k-points, 4 steps): 7 s on 16 vCPUs (AMD EPYC).", "r²SCAN single point with band energies (4 atoms, 432 k-points, bands at 210 k-points): 13 s on 4 vCPUs (Intel Xeon).", "r²SCAN single point with density of states (4 atoms, 1,372 k-points): 14 s on 4 vCPUs (Intel Xeon).", "r²SCAN+SOC single point with density of states (4 atoms, 1,372 k-points): 23 s on 16 vCPUs (Intel Xeon).", "Together these used 17 vCPU-minutes."]}}